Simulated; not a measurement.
{"formula": "Ca2IrGe3", "space_group": "Fmmm", "property": "plasma frequency and Fermi velocity", "method": {"name": "r²SCAN", "program": "The DFT code and BoltzTraP2 26.3.1", "known_error": "In our tests on 28 metals, its plasma frequencies missed the measured ones by 13% in the median and were mostly too high, most of all in the magnets Fe and FeSn, at 1.7 and 2.6 times the measured."}, "notes": ["BoltzTraP2 interpolated the bands from 320 irreducible k-points. The sums over the Fermi surface are at 300 K, without spin–orbit coupling. The plasma frequency is Drude's, unscreened. All electrons are taken to have one mean free path λ, which isn't calculated. Correlations that make electrons heavier are left out."], "structure": {"cell": {"a": 8.431, "b": 8.698, "c": 14.551}, "sites": [["Ca", "8f", 0.25, 0.25, 0.25], ["Ca", "8h", 0, 0.2409, 0], ["Ir", "8i", 0, 0, 0.1659], ["Ge", "8i", 0, 0, 0.3282], ["Ge", "16n", 0.2446, 0, 0.0857]], "relaxed_in": "r²SCAN", "starting_structure": "a calculated one from the Alexandria database"}, "values": {"plasma_frequency_eV": 3.11, "rms_fermi_velocity_1e5_m_per_s": 3.83, "resistivity_times_mean_free_path_1e-16_ohm_m2": 21.4, "lowest_plasma_frequency_eV": 1.93, "highest_plasma_frequency_eV": 3.65, "resistivity_times_mean_free_path_along_best_axis_1e-16_ohm_m2": 15.8, "resistivity_times_mean_free_path_along_worst_axis_1e-16_ohm_m2": 50.9}, "ground_state": {"method": "r²SCAN", "program": "dft", "energy_above_hull_meV_per_atom": 66, "magnetic_order": "none"}, "notes_on_the_results": {"notes": ["The plasma frequency is 3.65 eV along c, 3.46 along a and 1.93 along b, with a root mean square of 3.11. On their own k-mesh, these sums have 0.56 states per eV and atom at the Fermi level.", "The resistivity times λ is 15.8 × 10⁻¹⁶ Ω m² along c, 17.4 along a and 50.9 along b, with a harmonic mean of 21.4."]}, "run_times": {"this_property": ["r²SCAN single point with band energies, 5 runs (12 atoms, 192 k-points): from 10 s (bands at 62 k-points) to 32 s (bands at 320 k-points) on 16 vCPUs (AMD EPYC), summing to 2.0 min.", "BoltzTraP2, band interpolation and Boltzmann transport, 3 runs (12 atoms, 6 bands): from 2 s (62 irreducible k-points) to 4 s (320 irreducible k-points) on 4 vCPUs (Intel Xeon), summing to 9 s.", "Together these used 33 vCPU-minutes."]}}